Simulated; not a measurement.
{"fragment": "CHNH2", "formula": "CH3N", "face": "δ-Ni₂Si(100)", "about": "Part of a network of reactions for the thermal atomic layer deposition of Ni2Si on itself. The slab was cut from the crystal at rev-vdW-DF2's lattice (a = 5.016, b = 3.715, c = 7.040 Å), and is 6.9 Å thick, with its lowest 44% of atoms held and Ni outermost. In rev-vdW-DF2 it had the lowest surface energy, by only 1 to 3%, of 57 endings of 9 low-index faces that aren't polar, each in its smallest cell, at chemical potentials midway between those of the film's equilibria with its two neighbouring solids. In rev-vdW-DF2's tests of this slab with Cl, CO and an adatom, a finer k-mesh than the energies' moved an energy of adsorption by up to 0.007 eV (0.5%), a wider cell (where the site was the same) by 0.009 eV (0.7%), and more held layers by 0.07 eV (5.0%), where the percentages are of those energies' mean size. The film is taken to be this form of the crystal, though it may grow in another, or be amorphous.", "method": "Plane-wave PAW DFT. rev-vdW-DF2 made the structures and vibrations, from starts that learned potentials proposed, and r²SCAN+rVV10, optB88-vdW and RPBE are single points on those structures. optB88-vdW is close kin to rev-vdW-DF2, so their agreement shows little, and RPBE has no dispersion, so it binds large fragments too weakly. A star marks what is adsorbed. Each fragment is alone in its cell on a clean face, where a film that grows is crowded and rough. Energies are electronic, with no zero-point energy unless they say so. The slab is Ni48Si24, with its lowest 32 atoms held, in a cell of 1.05 nm² by 22.5 Å, with a dipole correction. Its k-mesh is 2×2 shifted for structures and 3×3 for energies, which are extrapolated from a Gaussian smearing of 0.2 eV. Each energy had a search for lower electronic states. rev-vdW-DF2's also tested for a magnet, and the other methods have spin only where it found one. Free molecules and solids were relaxed in rev-vdW-DF2 too, in cells and meshes of their own, and each method has one cutoff for them and the slab. Atoms count as bonded within 1.22 times the sum of their covalent radii plus 0.1 Å, and hollows of different stacking aren't told apart. Wavenumbers are with the slab held still, so by the reduced mass the stretch of a bond to one of its atoms is too low, by up to about half where that atom is much the lighter.", "search": "The learned potential PET-MAD relaxed 40 starts, which were made by docking it at random sites. It then tried 16 changes to the lowest. Another learned potential relaxed 96 more starts. DFT relaxed 5 of the proposed structures.", "known_errors": ["Against 9 binding energies of H, O and small molecules on Ru, Rh and Ir, derived from measurements, the mean absolute error was 0.33 eV (29% of the mean size) in rev-vdW-DF2, 0.49 (43%) in r²SCAN+rVV10, 0.33 (29%) in optB88-vdW and 0.29 (25%) in RPBE. In rev-vdW-DF2, all of them were too strong. RPBE's error is mostly that of NH₃ and two alkanes, which it binds too weakly or not at all. In rev-vdW-DF2, 7 differences between them of over 0.2 eV (0.61 on average) were 25% off, and 100% had the right sign. So rev-vdW-DF2 missed our pass mark (0.2 eV and 25%, with differences under 50% off and 85% right in sign). Trends between faces are barely tested. No measured case had a halogen, a precursor or a large ligand, or was on Mo or a compound.", "A random 75 early fragments were searched again, about three times as hard and from another seed. In rev-vdW-DF2 that found a state over 0.1 eV lower (3% of a mean formation energy) in 6 of them, by at most 0.8 eV. The larger ones among them had had about 50 to 65 starts on PET-MAD, where later ones have 112."], "formation_energy_eV": {"reaction": "CH4(g) + NH3(g) → CHNH2* + 2 H2(g)", "rev-vdW-DF2": 1.07, "r²SCAN+rVV10": 1.11, "optB88-vdW": 1.1, "RPBE": 1.87, "range": "0.80 eV, 62% of their mean size (0.04 eV without RPBE)", "signs": "agree"}, "in_rev-vdW-DF2": {"bonded": "C to 1 Ni and 1 Si; N to 1 Ni", "bonds_to_the_slab_Å": {"C1–Si(s)": [1.87], "C1–Ni(s)": [1.98], "N3–Ni(s)": [2.03]}, "own_bonds_Å": {"C1–H2": 1.09, "C1–N3": 1.4, "N3–H4": 1.02, "N3–H5": 1.03}, "bader_charge_e": -0.58, "bader_charges_e": {"C1": -0.38, "H2": 0.06, "N3": -1.07, "H4": 0.4, "H5": 0.41}, "work_function_eV": {"clean": 4.95, "with_it": 4.11}, "d_band_centre_of_the_bonded_atoms_when_clean_eV": -1.33, "largest_move_of_a_slab_atom_Å": 0.18, "wavenumbers_cm-1": "125 215 307 391 544 636 718 758 1027 1149 1288 1554 3045 3262 3456", "poses_and_their_eV_above_it_on_the_structures_mesh": [["C to 1 Ni and 1 Si; N to 1 Ni", 0.0], ["C to 1 Ni", 0.08], ["C to 2 Ni; N to 1 Ni", 0.12], ["C to 2 Ni; N to 1 Ni", 0.17]], "structure_Å": "C1 0.00 0.00 1.10; H2 -0.81 0.49 1.64; N3 1.22 -0.03 1.78; H4 1.26 0.35 2.73; H5 1.86 -0.81 1.60; Si(s) -0.25 -0.69 -0.62; Ni(s) 1.30 1.12 0.10"}, "run_times": ["a search for a fragment's poses with the learned potential PET-MAD (77 atoms): 266 s on 16 vCPUs (AMD EPYC).", "relaxations with a learned potential, and not DFT (77 atoms): 11 s on one shared H100.", "rev-vdW-DF2 relaxation of a slab, 6 runs (72 to 77 atoms): 23 to 425 s each on 16 vCPUs (AMD EPYC, Intel Xeon).", "rev-vdW-DF2 single point on a slab, with a search for lower electronic states, 4 runs (72 to 77 atoms): 21 to 371 s each on 16 vCPUs (AMD EPYC, Intel Xeon).", "r²SCAN+rVV10 single point on a slab, with a search for lower electronic states, 2 runs (72 to 77 atoms): 89 to 151 s each on 16 vCPUs (AMD EPYC).", "optB88-vdW single point on a slab, with a search for lower electronic states, 2 runs (72 to 77 atoms): 32 to 93 s each on 16 vCPUs (AMD EPYC, Intel Xeon).", "RPBE single point on a slab, with a search for lower electronic states, 2 runs (72 to 77 atoms): 26 to 40 s each on 16 vCPUs (AMD EPYC).", "rev-vdW-DF2 force constants of an adsorbate by finite differences in the DFT code (77 atoms): 595 s on 16 vCPUs (Intel Xeon)."]}